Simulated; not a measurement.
{"formula": "MoO3", "space_group": "Pna2_1", "property": "a calculation that gave no result", "of": {"calculation": "the study of a defect", "settings": {"put": "Yb", "on": "Mo", "light": true}}, "method": {"name": "the study of a defect, for the crystal as relaxed in r²SCAN", "program": "VASP 6.6.1"}, "notes": ["The remaining notes are on the crystal's structure and ground state.", "The gap in r²SCAN is typically 20 to 30% too narrow, by our tests."], "structure": {"cell": {"a": 5.587, "b": 5.423, "c": 7.164}, "sites": [["Mo", "4a", 0.0834, 0.006, 0], ["O", "4a", 0.0083, 0.9309, 0.2479], ["O", "4a", 0.1987, 0.2867, 0.4594], ["O", "4a", 0.2512, 0.7711, 0.5362]], "relaxed_in": "r²SCAN", "starting_structure": "a calculated one from the Alexandria database"}, "ground_state": {"method": "r²SCAN", "program": "our DFT code", "energy_above_hull_meV_per_atom": 0, "magnetic_order": "none"}, "notes_on_the_results": {"notes": ["Its levels aren't settled, since at a charge of −2 and −4 a run didn't finish or didn't settle."]}, "run_times": {"this_calculation": ["Our DFT code, r²SCAN single point (16 atoms, 48 k-points): 8 s on 4 vCPUs (AMD EPYC).", "Our DFT code, HSE06 single point with band energies (16 atoms, 54 k-points, bands at 3 k-points): 83 s on 16 vCPUs (AMD EPYC).", "Our DFT code, r²SCAN single point with band energies (16 atoms, 96 k-points, bands at 4 k-points): 16 s on 4 vCPUs (AMD EPYC).", "Our DFT code, r²SCAN DFPT Γ-point phonons, permittivity and Born charges with their ground state (16 atoms, 72 k-points, further k-points of its own for the field's response): 51 s on 16 vCPUs (AMD EPYC).", "Our DFT code, r²SCAN DFPT Γ-point phonons with their ground state (16 atoms, 280 k-points): 91 s on 16 vCPUs (AMD EPYC)."]}}